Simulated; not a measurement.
{"formula": "Cs4La3CeS8", "space_group": "R-3m", "property": "magnetic ordering temperature, exchange couplings and magnons", "method": {"name": "r²SCAN+rVV10 fit to collinear orders' energies, with a classical Monte Carlo", "program": "The DFT code and UppASD 6.0.2", "known_error": "Our tests had too few crystals with such spins to give its error."}, "notes": ["These values belong to the calculated collinear order, which may well not be the real one, and another order would have others.", "The couplings are from the energies of collinear orders, with the relaxed crystal held. 6 runs were made, in cells of up to 32 atoms. The k-meshes have 18 to 25 points.", "The Curie–Weiss temperature is much rougher than an ordering temperature, and can have the wrong sign where couplings compete.", "With the same couplings, quantum spins S would have mean-field and Curie–Weiss temperatures (S + 1)/S times as large as these classical ones.", "The remaining notes are on the crystal's structure and ground state.", "r²SCAN leaves the 4f electron of trivalent Ce at the Fermi level, which can make an insulator a metal. A partly filled 4f shell has several states in r²SCAN, and a calculation can end in one that is up to 0.1 eV per atom above the lowest.", "Beside the open 4f shell of trivalent Ce, Eu or Yb, the gap in r²SCAN+rVV10 usually opens at the 4f levels, and was 4 to 8 times too narrow in our tests on five oxides.", "r²SCAN+rVV10 can choose the wrong magnetic order, or give one to a crystal that really has none."], "caution": "Some of these results are doubtful; see the notes after them.", "structure": {"cell": {"a": 8.595, "c": 24.093}, "sites": [["Cs", "3a", 0, 0, 0], ["Cs", "9e", 0.5, 0, 0], ["La", "9d", 0.5, 0, 0.5], ["Ce", "3b", 0, 0, 0.5], ["S", "6c", 0, 0, 0.2299], ["S", "18h", 0.1654, 0.8346, 0.5629]], "relaxed_in": "r²SCAN+rVV10", "starting_structure": "a calculated one from the Alexandria database"}, "values": {"curie_temperature_K": null}, "ground_state": {"method": "r²SCAN+rVV10", "program": "dft", "energy_above_hull_meV_per_atom": 2, "magnetic_order": "ferromagnetic", "kind_of_order_is_decided_in_this_method": false}, "notes_on_the_results": {"notes": ["Those differ slightly, which adds to the error of any difference between the runs, and can by itself fail a check.", "The fit is too poor for any of the figures below to be given as a value. Such a misfit comes from couplings of more than two spins, from orbitals that are filled differently in different orders, or from longer couplings than could be fitted.", "They are fitted to E = −Σ J e·e over pairs of unit vectors, so a positive J favours parallel spins. There are 2 couplings, out to 9.4 Å, which take in those of longer bonds. Of the couplings, 1 is too small to tell from none, and taken as none. The fit misses the energies by 0.01 meV per spin, where those energies span 0.05 meV per spin. The spins are Ce 1.0 μB, by the orders' net moments. Spin–orbit coupling is left out, and the functional describes the f moments of Ce badly, so what follows may be far from the truth.", "The chief couplings in meV, each with the first atom's number of such neighbours: Ce–Ce −0.01 (6 at 8.59 Å).", "All of one atom's couplings add up to: Ce −0.07 meV.", "Cooled in UppASD, the model ends in a spiral or canted state, 0.05 meV per spin below this order. In that state the Ce–Ce pairs at 8.59 Å that are parallel in this order have a mean cosine of −0.50.", "In a classical Monte Carlo (UppASD) the cooled state orders at 0.04 K, against 0.13 K in mean field. That state isn't the collinear order that was calculated. In one direction its order has next to no stiffness, since its layers or chains are hardly coupled or since couplings cancel, and a lone layer or chain of such spins never quite orders. So the Monte Carlo's figure is only an estimate: the temperature at which the order spreads across the finite sample that was simulated, or across one of its layers. Whether and where the real crystal orders would depend on its anisotropy and on quantum fluctuations, which are left out. The Curie–Weiss temperature is −0.26 K for these classical spins.", "The remaining notes are on the crystal's structure and ground state.", "The magnetic order is undecided, since the lowest states are too close to rank with confidence. The spins lie 8.6 Å or more apart and hardly couple, so they would be paramagnetic at all but the lowest temperatures."]}, "run_times": {"this_property": ["r²SCAN+rVV10 single point, 4 runs (32 atoms, spin-polarised): from 25 s (18 k-points) to 50 s (24 k-points) on 16 vCPUs (Intel Xeon), summing to 2.5 min.", "r²SCAN+rVV10 single point, 2 runs (32 atoms, 25 k-points, spin-polarised): 44 to 81 s each on 16 vCPUs (Intel Xeon).", "UppASD, classical Heisenberg Monte Carlo temperature scan with the model's ground state (1 spin and 3 couplings per cell, supercells of some thousands of spins): 34 s on 16 vCPUs (AMD EPYC).", "Together these used 83 vCPU-minutes."]}}